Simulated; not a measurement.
{"formula": "Pt2Cu2Ge", "space_group": "R-3m", "property": "electric field gradients and quadrupole couplings", "method": {"name": "r²SCAN", "program": "dft", "known_error": "These runs use's own PAW data, which differ from the ground state's."}, "notes": ["The gradients are for atoms at rest. Vzz is the tensor's principal value of largest size. A coupling is the size of eQVzz/h, for the isotope's tabulated quadrupole moment Q (Stone, IAEA, INDC(NDS)-0833, 2021).", "Spin–orbit coupling is left out, which can move the gradients at and beside Pt. In our tests it moved some heavy elements' by next to nothing, and Bi's in Bi₂Se₃ by over half.", "We haven't compared a gradient at Pt with measurement, so the known error doesn't cover it."], "caution": "Some of these results are doubtful; see the notes after them.", "structure": {"cell": {"a": 4.132, "c": 13.924}, "sites": [["Pt", "6c", 0, 0, 0.3968], ["Cu", "6c", 0, 0, 0.1818], ["Ge", "3a", 0, 0, 0]], "relaxed_in": "r²SCAN", "starting_structure": "a calculated one from the Alexandria database"}, "values": {"sites": {"Pt": {"Vzz_1e21_V_per_m2": -13.1, "asymmetry": 0.0, "Vzz_axis": "along c"}, "Cu": {"Vzz_1e21_V_per_m2": 3.99, "asymmetry": 0.0, "isotope": "63Cu", "quadrupole_coupling_size_MHz": 21.2, "highest_NQR_line_MHz": 10.6}, "Ge": {"Vzz_1e21_V_per_m2": 7.46, "asymmetry": 0.0, "isotope": "73Ge", "quadrupole_coupling_size_MHz": 35.4, "highest_NQR_line_MHz": 5.9}}}, "ground_state": {"method": "r²SCAN", "program": "dft", "energy_above_hull_meV_per_atom": 51, "magnetic_order": "none"}, "notes_on_the_results": {"notes": ["By Löwdin's projections in the DFT code, Pt's d orbitals hold 9.12 electrons, and dxy + dx²−y² − (dxz + dyz)/2 − dz² is −0.11, with z along the axis of Vzz. These counts move charge from anions to cations, so they compare only between sites with like neighbours, and to about 0.03 electron. A positive imbalance makes Vzz more positive, but uneven p orbitals, which aren't counted, often outweigh it.", "The gradient at Pt is what is left of large parts that cancel.", "At Cu and Ge, a coarser mesh of k-points may change the gradient by up to a quarter, or by 0.04 × 10²¹ V/m² where it is small."]}, "run_times": {"this_property": ["r²SCAN single point with electric field gradients (5 atoms, 5,600 k-points): 44 s on 4 vCPUs (Intel Xeon).", "r²SCAN single point with electric field gradients on a coarser k-mesh as a check (5 atoms, 3,125 k-points): 31 s on 4 vCPUs (Intel Xeon).", "r²SCAN single point (5 atoms, 1,600 k-points): 20 s on 4 vCPUs (AMD EPYC).", "Together these used 6.3 vCPU-minutes."]}}